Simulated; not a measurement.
{"formula": "RbIBr3", "space_group": "Pmmn", "property": "relaxed structure and formation energy", "method": {"name": "r²SCAN+rVV10", "program": "dft"}, "notes": ["The values with spin–orbit coupling rest on a further run, with no atom moved. All the others leave it out.", "The hull is built from a list of measured and predicted phases of these elements, in the same method. Most of those were relaxed by a learned potential and then loosely by DFT, which in a few left the potential's cell as it was.", "The states at the Fermi level are averaged over about 0.1 eV.", "A label such as Br1 counts that element's sites, in the structure's order.", "The formation energy is relative to bcc Rb, solid I₂ and solid Br₂."], "caution": "Some of these results are doubtful; see the notes after them.", "structure": {"origin_choice": 2, "cell": {"a": 6.918, "b": 8.664, "c": 6.078}, "sites": [["Rb", "2a", 0.25, 0.25, 0.104], ["I", "2b", 0.25, 0.75, 0.5931], ["Br", "2b", 0.25, 0.75, 0.0931], ["Br", "4e", 0.25, 0.0596, 0.609]], "relaxed_in": "r²SCAN+rVV10", "before_relaxation": {"source": "a calculated one from the Alexandria database", "space_group": "P2_1/m", "cell": {"a": 6.083, "b": 8.887, "c": 7.869, "beta": 97.09}, "sites": [["Rb", "2e", 0.0437, 0.25, 0.2319], ["I", "2e", 0.4561, 0.25, 0.7494], ["Br", "2e", 0.9572, 0.25, 0.7563], ["Br", "4f", 0.4514, 0.5549, 0.7456]]}}, "values": {"formation_energy_eV_per_atom": -0.82, "energy_above_hull_meV_per_atom": 61, "cohesive_energy_eV_per_atom": 2.17, "band_gap_eV": 0.0, "states_at_fermi_level_per_eV_per_atom": 0.1, "unenhanced_sommerfeld_coefficient_mJ_per_K2_per_mol_of_atoms": 0.23, "density_g_per_cm3": 4.12, "volume_Å3_per_atom": 36.43, "magnetic_order": "none", "formation_energy_with_spin_orbit_eV_per_atom": -0.821, "band_gap_with_spin_orbit_eV": 0.0, "states_at_fermi_level_with_spin_orbit_per_eV_per_atom": 0.1, "dimensions_of_bonding": 3, "is_polar": false, "nearest_neighbours_Å": {"I–Br": 2.68, "Rb–Br": 3.43}, "neighbours": {"Rb": "6 Br (2 at 3.43, 2 at 3.48 and 2 at 3.66 Å) and 2 I at 3.92 Å [2 more Br at 4.33 Å]", "I": "4 Br (2 at 2.68 and 2 at 3.04 Å, the nearest two 176° apart) and 2 Rb at 3.92 Å", "Br1": "2 I at 3.04 Å (180° apart) and 2 Rb at 3.66 Å", "Br2": "1 I at 2.68 Å and 2 Rb at 3.43 and 3.48 Å"}, "lowest_mixture_of_other_formulas": [{"formula": "RbIBr4", "space_group": "C2/c", "share_of_atoms": 0.6, "formation_energy_eV_per_atom": -0.743, "structure_is_from": "Alexandria"}, {"formula": "RbIBr2", "space_group": "Pnma", "share_of_atoms": 0.4, "formation_energy_eV_per_atom": -1.09, "structure_is_from": "our own calculations"}], "energy_above_that_mixture_meV_per_atom": 61}, "notes_on_the_results": {"notes": ["DFT reaches this structure both by itself and after a learned potential has taken the relaxation's first steps. No distortion of lower symmetry was looked for, except any that an order of spins or orbitals brings, so the crystal may be unstable against one.", "The crystal's relaxation began in space group P2_1/m with 10 atoms in the primitive cell, and ended within 0.03 Å of the higher symmetry of space group Pmmn.", "Through its 4 Br, I shares corners with 2 I (I–Br–I 180°). That count leaves out Rb.", "Another structure of this formula, one from Alexandria in space group Pmmn too but with its atoms arranged differently, lies 5 meV per atom below the crystal. That structure has a formation energy of −0.825 eV per atom and 36.5 Å³ per atom, and is listed with 10 atoms in its primitive cell. On its own mesh of k-points, that structure's gap is zero in r²SCAN+rVV10 (a full calculation may find another magnetic order, and a gap that differs by about 1 eV).", "No moments survive from a start with parallel spins.", "In our runs, under 1% of the halogen-rich crystals that began from a measured structure were metals without moments. So the real crystal may distort, split its valences or take moments, and have a gap, though HSE06 seldom opened one in such a metal's own structure."], "on_the_method": {"known_error": "On compounds with a large volume per atom in our tests, it missed measured formation enthalpies by 0.06 eV per atom and volumes by 1.7% on average. Its competing phases and elements may have used any of our builds. Put on one zero, their energies agreed within 0.13 meV per atom in nine of ten, but about one magnetic run in fifty ended in another state."}}, "run_times": {"relaxation_and_ground_state": ["The learned potential PET-MAD, first guess at the structure, which DFT may not use (10 atoms): 16 s on 4 vCPUs (AMD EPYC).", "r²SCAN+rVV10 single point, 3 runs (10 atoms): from 11 s (60 k-points, light settings) to 28 s (24 k-points, spin-polarised) on 4 vCPUs, summing to 57 s.", "r²SCAN+rVV10 single point (10 atoms, 60 k-points, spin-polarised, light settings): 7 s on 16 vCPUs (AMD EPYC).", "r²SCAN+rVV10 relaxation, 5 runs (10 atoms): from 12 s (48 k-points, 5 steps) to 25 s (108 k-points, 7 steps) on 16 vCPUs, summing to 84 s.", "r²SCAN+rVV10 single point with band energies (10 atoms, 144 k-points, bands at 207 k-points): 7 s on 16 vCPUs (AMD EPYC).", "r²SCAN+rVV10 single point with density of states (10 atoms, 60 k-points, 480-point k-mesh for the density of states): 8 s on 16 vCPUs (AMD EPYC).", "r²SCAN+rVV10+SOC single point with density of states (10 atoms, 60 k-points, 480-point k-mesh for the density of states): 21 s on 16 vCPUs (AMD EPYC).", "Together these used 39 vCPU-minutes."]}}